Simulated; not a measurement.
{"formula": "Na3As", "space_group": "P6_3/mmc", "property": "relaxed structure and formation energy", "method": {"name": "r²SCAN", "program": "dft", "known_error": "On compounds other than oxides and halides in our tests, it missed measured formation enthalpies by 0.06 eV per atom and volumes by 1.6% on average. Its competing phases and elements may have used any of our builds. Put on one zero, their energies agreed within 0.13 meV per atom in nine of ten, but about one magnetic run in fifty ended in another state."}, "notes": ["The hull is built from a list of measured and predicted phases of these elements, in the same method. Most of those were relaxed by a learned potential and then loosely by DFT, which in a few left the potential's cell as it was.", "A label such as Na1 counts that element's sites, in the structure's order.", "The formation energy is relative to bcc Na and black As (not its usual form)."], "caution": "Some of these results are doubtful; see the notes after them.", "values": {"formation_energy_eV_per_atom": -0.552, "energy_above_hull_meV_per_atom": 0, "cohesive_energy_eV_per_atom": 2.08, "band_gap_eV": 0.68, "gap_is_direct": true, "least_direct_gap_eV": 0.68, "density_g_per_cm3": 2.42, "volume_Å3_per_atom": 24.68, "magnetic_order": "none", "dimensions_of_bonding": 3, "is_polar": false, "nearest_neighbours_Å": {"Na–As": 2.91}, "neighbours": {"Na1": "3 As at 2.91 Å [NaAs₃ trigonal plane]", "Na2": "4 As (1 at 2.97 and 3 at 3.28 Å) and 7 Na (1 at 3.04, 3 at 3.25 and 3 at 3.28 Å) [NaAs₄ tetrahedron, uneven bonds, angles 100 to 118°]", "As": "11 Na (3 at 2.91, 2 at 2.97 and 6 at 3.28 Å)"}, "lowest_mixture_of_other_formulas": [{"formula": "Na3As2", "space_group": "Immm", "share_of_atoms": 0.625, "formation_energy_eV_per_atom": -0.494, "structure_is_from": "Alexandria"}, {"formula": "Na", "share_of_atoms": 0.375}], "energy_above_that_mixture_meV_per_atom": -243}, "measured": ["Measured: density 2.36 g/cm³.", "Measured: density 2.328 g/cm³ (hexagonal).", "Measured: formation enthalpy -217.7 kJ/mol.", "Measured: formation enthalpy -205.02 kJ/mol (single crystal, 298.15 K).", "Measured: volume 25.17 Å³/atom (diffraction)."], "structure": {"cell": {"a": 5.04, "c": 8.976}, "sites": [["Na", "2b", 0, 0, 0.25], ["Na", "4f", "1/3", "2/3", 0.5808], ["As", "2c", "1/3", "2/3", 0.25]], "relaxed_in": "r²SCAN", "before_relaxation": {"source": "a calculated one from the Materials Project", "space_group": "P6_3/mmc", "cell": {"a": 5.027, "c": 8.958}, "sites": [["Na", "2b", 0, 0, 0.25], ["Na", "4f", "1/3", "2/3", 0.5805], ["As", "2c", "1/3", "2/3", 0.25]]}}, "notes_on_the_results": {"notes": ["A learned potential took the relaxation's first steps, and DFT finished it. Its relaxation looked for no distortion of lower symmetry, except any that an order of spins or orbitals brings. A separate calculation of its harmonic phonons, in the same method, gave an imaginary mode. That may mean that the crystal would distort at 0 K. These values are for the structure as given.", "With a gap as narrow as this crystal's, r²SCAN can put the wrong valley lowest, as it does in Ge.", "Through its 3 As, Na1 shares edges with 6 Na, and corners with 18 Na (Na–As–Na 90 to 152°). Through its 4 As, Na2 shares a face with 1 Na, edges with 6 Na, and corners with 25 Na (Na–As–Na 90 to 180°).", "Another structure of this formula, one from the Materials Project in space group P6_3cm, is level with the crystal, and has nearly the same volume.", "The relaxed crystal is itself among the listed phases, one from the Materials Project, and the Materials Project or the COD lists a sample in its space group.", "No moments survive from a start with parallel spins.", "The band gap is direct, at Γ.", "At its size, the gap in r²SCAN is typically 20 to 40% too narrow, by our tests, and can be under half the real one."]}, "run_times": {"relaxation_and_ground_state": ["r²SCAN single point, 2 runs (8 atoms): 7 s (75 k-points, spin-polarised) and 8 s (320 k-points) on 4 vCPUs (AMD EPYC).", "r²SCAN relaxation (8 atoms, 144 k-points, 4 steps): 10 s on 4 vCPUs (AMD EPYC).", "r²SCAN single point with band energies, 2 runs (8 atoms, 144 k-points): 7 s (bands at 3 k-points) and 11 s (bands at 84 k-points) on 4 vCPUs (AMD EPYC).", "Together these used 2.9 vCPU-minutes."]}}